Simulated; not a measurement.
{"film": "RhSi", "face": "MnP-type RhSi(011)", "precursor": "Rh(C2H4)2Cp", "co_reactants": ["SiH3N(CH3)2"], "abbreviations": {"CpH": "cyclopentadiene, C5H6", "Cp": "cyclopentadienyl, C5H5"}, "about": "A calculated cycle of thermal atomic layer deposition (ALD), in growth on one face of the film itself, so it says nothing of nucleation on another material. Its values are calculated, and use a measurement only where they say so. The precursor and the process may never have been tried, and volatility wasn't calculated. * marks an adsorbed species, (g) a gas and (s) a solid. Formulas show which atoms are joined, and no multiple bonds.", "caveat": "In rev-vdW-DF2's tests of this slab with Cl, CO and an adatom, a finer k-mesh than the energies' moved an energy of adsorption by up to 0.02 eV (1.2%), and more held layers by 0.05 eV (3.8%), where the percentages are of those energies' mean size. The film is taken to be this form of the crystal, though it may grow in another, or be amorphous.", "series": ["Thermal ALD on MnP-type RhSi(011) with SiH3N(CH3)2, in which the metal's precursor changes", "Thermal ALD on MnP-type RhSi(011) from Rh(C2H4)2Cp, in which the co-reactant changes", "Thermal ALD from Rh(C2H4)2Cp and SiH3N(CH3)2, in which the film or its face changes"], "conditions": "Rh(C2H4)2Cp at 10 Pa for 2 s, then SiH3N(CH3)2 at 100 Pa for 10 s, each followed by 5 s in vacuum.", "method": {"slab": "The slab was cut from the crystal at rev-vdW-DF2's lattice (a = 5.570, b = 3.107, c = 6.393 Å), and is 7.0 Å thick, with its lowest 50% of atoms held and Si outermost. In rev-vdW-DF2 it had the lowest surface energy of 38 endings of 9 low-index faces that aren't polar, each in its smallest cell, at chemical potentials midway between those of the film's equilibria with its two neighbouring solids.", "dft": "Plane-wave PAW DFT in our DFT code. Each adsorbed fragment and each step was calculated alone on a slab about 11 to 14 Å wide. Learned potentials proposed poses and paths, and rev-vdW-DF2 gave the structures and the adsorbates' harmonic vibrations. r²SCAN+rVV10, optB88-vdW and RPBE are single points on those. optB88-vdW is close kin to rev-vdW-DF2, so their agreement shows little. RPBE has no dispersion, and can leave a molecule unbound on those structures, which acts as a false barrier to its landing, so its kinetics means little for bulky precursors.", "network": "The steps were listed by rule: the loss of each ligand, the scissions of small fragments, chosen transfers of H and of ligands, and the ways to volatile products. A step outside that list may be faster. A metal complex or silane that any of our cycles doses is taken only in the pose in which it lands, even where a step makes it on the face. Some have a form that is lower by 0.2 to about 2 eV, so such a step can be far too slow. A larger ligand breaks down only by the one or two routes that a rough search with the learned potential PET-MAD found easiest, and takes H in one order. That choice matters: for one Ru precursor, adding other cycles' carbon fragments cut the growth 7 to 600 times, and the precursor's own deposition thousands of times.", "rates": "Harmonic transition-state theory, on the adsorbates' own modes less a saddle's lowest, with those under 50 cm⁻¹ raised to that, and ideal gases with their full entropy. There's no tunnelling, and equivalent paths count once. Diffusion and a molecule's landing in its adsorbed state are assumed to have no barrier. An atom joins or leaves a solid, with no barrier, as a bare adatom. On a flat face a lone one usually lies well above the solid, so the last ligand may leave more easily at a real step or island. A metal atom can also do so with one of the face's O, as at a kink, and in a further run with one halogen. Either can give etching, which may or may not be real. Where DFT's layers of a compound film's own elements, or of Al or Zn, gather into islands, atoms also pass straight between those and the solids, which can speed etching as well as growth, though a step's values are a lone adatom's. Other atoms first have to leave theirs.", "simulation": "Our own mean-field rate equations, with 15 sites a nm² and nothing fitted to measurements, ran from the clean face for up to 100 cycles. Residues can go on building up for thousands, so even a growth that isn't marked as still changing may later fall, or stop. By-products never return, one with a metal, Si or B but no C or H leaves no faster than its vapour pressure in that functional allows (where it isn't also a reactant, and the calculated solids and 100 Pa of O2 can make it up; RPBE's is often many powers of ten above the others', and can give false etching), and the face keeps its structure. In a cycle, residues stay on top and block the face, and a solid that their chemical potentials favour is only noted. The precursor was also run by itself, on the steps that all its cycles on this face share, and once more with its metal's carbides, nitrides, oxides and phosphides free to grow and one atomic layer of the film within reach. Any carbon of its own can also become graphite, with no barrier, in a third such run, and in no other. In those three its own O, and its N except on a nitride, are crowded as its other fragments are. No other solid has a surface of its own, so the model can miss the growth of an oxide that ends a real window. The cycles ended sooner only where they repeated exactly, or were very slow to integrate. Any others are marked as still changing if their deposit varied by over 5% plus 0.005 atoms a nm² in the last 30, unless they swing. A swing's mean can depend on the time steps. The metal and each calculated compound of the film's two elements can grow, with no barrier to nucleation or to mixing, though a bare metal atom reaches a compound only through its pure solid, and one atomic layer of the earlier film can react in each cycle, or in the whole of a reactant's run by itself. Many windows rest on that depth. Si or B that nothing takes up stays adsorbed, so its dose limits itself by assumption. Bare foreign adatoms that are under 1e-20 a site name no solid, unless the face also holds islands of them, or bare carbon chains.", "crowding": "A fragment's binding weakens as in DFT's layers of it, or of one with the same two or more atoms other than H, and steeply beyond the densest, which a small cell can make too sharp for a large ligand. Any other, and NH3, is raised by the layer's spreading pressure times its van der Waals footprint, and if it's volatile by at most its binding. Any attraction in DFT's layers is left out, unless single atoms gather into islands. A gas with a calculated vapour pressure counts as volatile above 1e-4 Pa, a sharp switch that can itself start or stop the growth. Only this cycle's own layers lend their curves, so another cycle on this face may crowd the same fragment differently. A molecule that may lie on top of the layer takes almost no room, so one that evaporates slowly can pile up past a layer. A metal complex's saddle is raised as its reactants are, and any other by the mean of its two sides. There are no hydrogen bonds between unlike species, so NH3 and H2O are hindered too much. In 5678 of our rev-vdW-DF2 calculations of a fragment or a saddle in a layer of another, made after this rule was chosen, the mean rise was 0.52 eV, and 0.80 eV by this rule, whose mean error was 0.50 eV (77% of the rises' mean size). 40% of those layers were of O, CO, Cl or F, and 75% on pure metals. A full layer can jam, since a step's products need their whole size in it, which can give a false lack of growth. Growth can be very sensitive to those sizes: making one residue 7% smaller cut one cycle's a hundredfold, and giving fragments that differ only in H their own sizes, in place of one, moved some onsets by over 200 K, in several functionals alike. The model also assumes that H crowds only H, that bare metal atoms crowd only each other, that a co-reactant's own O, N, halogen, Si, B, Al or Zn species crowd only each other (but for O beside a halide or oxide precursor), and that all the rest crowd each other. In DFT's layers those groups do crowd each other. The assumption stands in for a real layer's defects and for reactions on top of it, so the groups' amounts can add up to more than a real face holds. One further run has a single group. Where a layer was calculated in two cells, and its lone fragment binds more strongly in the wider one than in the narrower, that gain is left out, as is any smaller repulsion."}, "checks_against_measurements": ["This model missed our pass mark against published processes (70% of each outcome right, and temperatures within 50 K, better than guessing their median and 75% in order). So did an earlier version, whose cases guided its changes. It ran at its own doses, on flat faces, and is fitted to no case, but wasn't built blind to any. Growth counted, self-limited or not, at any temperature that the paper tried, unless one foreign solid stayed favoured. The figures are rev-vdW-DF2's. Its new cases are too few for a pass. Of 6 processes that grew the metal, it grew it in 3, but all of those are just old cases with one more dose. In 6 that grew an oxide or a nitride, it grew no metal, but nothing else either. For 7 precursors, its temperatures of decomposition were a mean 219 K from the published ones (42% of the absolute temperature; +162 K with its sign), or 120 K (23%; +40 K) if their carbon can become graphite, against 85 K for guessing their median. Many of the published ones are only upper bounds, and one is disputed. On the old cases, which are no test of the changes, it grew the metal in 19 of the 24 that did (RPBE in 4, and rev-vdW-DF2 in 2 if every adsorbate crowds every other), and wrongly in 3 of the 11 that didn't. It was off by 78 K (16%; +58 K) in 18 lowest reported temperatures of growth, against 47 K for guessing, and by 267 K (50%; +255 K) in 8 of decomposition, or 126 K (24%; +37 K) with graphite, against 86 K. Temperatures outside 50 to 650 °C count as those ends, and without graphite 9 of the 15 precursors didn't decompose below 650 °C. Most of the processes that grew the metal burn the ligands of Ru, Rh or Ir, and none confirms the model's growth from a chloride, or of a silicide or an aluminide.", "Against the tabulated enthalpies of 26 whole reactions of 12 precursors (halides, carbonyls and RuO₄), for each molecule of precursor, the mean absolute error was 1.57 eV (47% of the mean size) in rev-vdW-DF2, 1.59 (47%) in r²SCAN+rVV10, 1.94 (57%) in optB88-vdW and 1.76 (52%) in RPBE. Every one was too far uphill in every method, so the methods' spread doesn't show this error. VASP repeated three of them in all but RPBE, and was a further 0.05 to 0.36 eV uphill (2% to 13% of the error). In rev-vdW-DF2, 93 differences between them of over 0.3 eV (5.1 on average) were 15% off, and 95% had the right sign. So rev-vdW-DF2 missed our pass mark (0.5 eV and 15%). For 3 that burn two precursors' ligands, the mean absolute error was 5.53 eV (8.9% of the mean size) in rev-vdW-DF2, 4.46 (7.1%) in r²SCAN+rVV10, 5.67 (9.1%) in optB88-vdW and 4.88 (7.8%) in RPBE. So rev-vdW-DF2 missed our pass mark (the same).", "Against 15 barriers of small molecules on Ru, Rh, Ir and NiAl, derived from measurements (three are those of functionals that match molecular beams, one of them RPBE), the mean absolute error was 0.41 eV (46% of the mean size) in rev-vdW-DF2, 0.50 (55%) in r²SCAN+rVV10, 0.35 (39%) in optB88-vdW and 0.16 (18%) in RPBE. On average rev-vdW-DF2 put the 7 from the gas 0.56 eV (77%) too low, the 5 splittings on the surface 0.29 eV (31%) too low and the 3 recombinations 0.28 eV (22%) too high. In rev-vdW-DF2, 29 differences between them of over 0.2 eV (0.87 on average) were 58% off, and 86% had the right sign. So rev-vdW-DF2 missed our pass mark (0.2 eV and 25%, with differences under 50% off and 85% right in sign). RPBE met it. Trends between faces are barely tested. No measured case had a halogen, a precursor or a large ligand, or was on Mo or a silicide.", "Against 9 binding energies of H, O and small molecules on Ru, Rh and Ir, derived from measurements, the mean absolute error was 0.33 eV (29% of the mean size) in rev-vdW-DF2, 0.49 (43%) in r²SCAN+rVV10, 0.33 (29%) in optB88-vdW and 0.29 (25%) in RPBE. In rev-vdW-DF2, all of them were too strong. RPBE's error is mostly that of NH₃ and two alkanes, which it binds too weakly or not at all. In rev-vdW-DF2, 7 differences between them of over 0.2 eV (0.61 on average) were 25% off, and 100% had the right sign. So rev-vdW-DF2 missed our pass mark (0.2 eV and 25%, with differences under 50% off and 85% right in sign). Trends between faces are barely tested. No measured case had a halogen, a precursor or a large ligand, or was on Mo or a compound."], "this_network": {"fragments": 76, "steps": {"with a saddle": 111, "with an estimated top": 3}, "layers": 18}, "how_steps_are_given": "Each functional's list is the reaction energy and the barrier (electronic, in eV), and log10 of the rate constant per second at 200, 300 and 400 °C. All are for the bare face, and count from reactants that lie apart, so crowding changes them. A rate is the constant times each reactant's coverage, and a landing's is for one site at its dose's pressure. The bonds and the prefactor are rev-vdW-DF2's, and the prefactor goes with the electronic barrier at 300 °C. The lists of fastest steps rank only scissions, chosen transfers and desorption, and not additions or most other reverse steps, which may be faster.", "cycle": {"simulation": "rev-vdW-DF2's at 350 °C", "outcome": "self-limited growth, with solid C favoured", "its last cycle's balance for each Rh atom, to two figures, without traces but with side reactions, which an endless supply of gas can make huge": "Rh(C2H4)2Cp(g) + 1.3 SiH3N(CH3)2(g) → 0.33 Rh3Si4(s) + 1.1 CpH(g) + 0.13 HN(CH3)2(g) + 0.41 CH3NCH2(g) + 2.1 C2H4(g) + 0.79 HCN(g) + 3.1 H2(g)", "route": "One closed route along that cycle's net flows, for one unit of Rh3Si4. Others run beside it, so its net reaction needn't be the balance.", "net": {"reaction": "3 Rh(C2H4)2Cp(g) + 4 SiH3N(CH3)2(g) → Rh3Si4(s) + 3 CpH(g) + 4 CH3NCH2(g) + 6 C2H4(g) + 13/2 H2(g)", "electronic energy, and free energy at 200, 300 and 400 °C with each gas at 1 bar, in eV": {"rev-vdW-DF2": [1.23, -7.89, -9.57, -11.24], "r²SCAN+rVV10": [2.09, -7.03, -8.71, -10.38], "optB88-vdW": [1.6, -7.52, -9.2, -10.88], "RPBE": [-0.09, -9.2, -10.89, -12.56]}, "agreement": "The functionals agree on the sign at 300 °C, where they differ by up to 2.18 eV, or 23% of its mean size.", "by_other_methods": {"about": "Enthalpy at 298 K, partly from measurement. The gases and the solid's free atoms are in each method, in Gaussians, with rev-vdW-DF2's vibrations. The atoms condense by their elements' measured enthalpies of sublimation (CRC Handbook, 2000), and a compound forms from its elements in rev-vdW-DF2. It has no spin–orbit coupling, whose lowering of a heavy atom would put deposition further downhill. No rate or simulation uses it. Against the tabulated enthalpies of 12 reductions of gaseous halides and oxides by H₂, the mean absolute error was 0.46 eV (20% of the mean size) in ωB97M-V, 0.55 (23%) in ωB97M(2) and 0.35 (15%) in CCSD(T). So ωB97M-V missed our pass mark (0.5 eV and 15%). On the 26 reactions by which the slabs' methods were checked, the mean absolute error was 0.72 eV (21% of the mean size) in ωB97M-V, 0.85 (25%) in ωB97M(2) and 0.32 (9.4%) in CCSD(T). On the 3 that burn ligands, the mean absolute error was 1.68 eV (2.7% of the mean size) in ωB97M-V, 1.68 (2.7%) in ωB97M(2) and 0.32 (2.1%) in CCSD(T) (on the 1 that gave a value). No scored case had Rh or Ir.", "enthalpy_at_25_°C_eV": {"CCSD(T)": 0.05, "ωB97M-V": -0.58, "ωB97M(2)": 1.43}}}, "doses": [{"dose": "Rh(C2H4)2Cp", "sum": "3 Rh(C2H4)2Cp(g) + 3 Si* → 3 RhSi(s) + 3/2 CpH(g) + 3/2 cyclo[CCHCHCHCH]* + 6 C2H4(g)", "steps": [{"step": "Rh(C2H4)2Cp(g) → Rh(C2H4)2(Cp)*", "times": "3", "rev-vdW-DF2": [-0.96, 0.0, 3.7, 3.7, 3.7], "r²SCAN+rVV10": [-1.12, 0.0, 3.7, 3.7, 3.7], "optB88-vdW": [-1.07, 0.0, 3.7, 3.7, 3.7], "RPBE": [0.36, 0.36, -6.0, -5.1, -4.4]}, {"step": "Rh(C2H4)2(Cp)* → Rh(C2H4)(Cp)* + C2H4*", "times": "3", "rev-vdW-DF2": [-1.66, 0.57, 8.7, 9.7, 10.4], "r²SCAN+rVV10": [-1.84, 0.61, 8.3, 9.4, 10.2], "optB88-vdW": [-1.64, 0.45, 10.0, 10.8, 11.3], "RPBE": [-1.43, 0.55, 8.9, 9.9, 10.6], "bonds_at_the_saddle": "Rh–C 2.96 Å", "log10_prefactor": 14.7}, {"step": "Rh(C2H4)(Cp)* → Rh(Cp)* + C2H4*", "times": "3", "rev-vdW-DF2": [-0.68, 0.54, 8.4, 9.4, 10.1], "r²SCAN+rVV10": [-0.73, 0.58, 8.0, 9.1, 9.9], "optB88-vdW": [-0.72, 0.47, 9.3, 10.1, 10.7], "RPBE": [-1.12, 0.38, 10.2, 10.9, 11.4], "bonds_at_the_saddle": "Rh–C 2.85 Å", "log10_prefactor": 14.2}, {"step": "Rh(Cp)* → Rh(cyclo[CCHCHCHCH])* + H*", "times": "3", "rev-vdW-DF2": [0.37, 1.66, -4.0, -1.1, 0.9], "r²SCAN+rVV10": [0.38, 1.82, -5.6, -2.5, -0.3], "optB88-vdW": [0.35, 1.7, -4.4, -1.5, 0.6], "RPBE": [0.83, 2.05, -8.1, -4.5, -2.0], "bonds_at_the_saddle": "C–H 1.75 Å", "log10_prefactor": 13.5}, {"step": "Rh(cyclo[CCHCHCHCH])* → Rh* + cyclo[CCHCHCHCH]*", "times": "3", "rev-vdW-DF2": [1.17, 1.65, -3.7, -0.7, 1.4], "r²SCAN+rVV10": [1.27, 1.78, -5.1, -1.9, 0.4], "optB88-vdW": [1.08, 1.58, -3.0, -0.2, 1.9], "RPBE": [1.17, 1.59, -3.1, -0.2, 1.8], "bonds_at_the_saddle": "Rh–C 2.51 Å", "log10_prefactor": 13.8}, {"step": "cyclo[CCHCHCHCH]* + H* → (Cp)*", "times": "3/2", "rev-vdW-DF2": [-0.29, 0.89, 4.0, 5.6, 6.7], "r²SCAN+rVV10": [-0.2, 1.11, 1.7, 3.7, 5.1], "optB88-vdW": [-0.28, 0.99, 3.0, 4.8, 6.0], "RPBE": [-0.39, 1.0, 2.9, 4.7, 5.9], "bonds_at_the_saddle": "C–H 1.78 Å", "log10_prefactor": 13.5}, {"step": "(Cp)* + H* → CpH*", "times": "3/2", "rev-vdW-DF2": [-0.48, 0.59, 6.4, 7.4, 8.1], "r²SCAN+rVV10": [-0.51, 0.64, 6.0, 7.0, 7.8], "optB88-vdW": [-0.42, 0.74, 4.9, 6.1, 7.0], "RPBE": [-0.36, 0.81, 4.1, 5.5, 6.4], "bonds_at_the_saddle": "C–H 1.64 Å", "log10_prefactor": 12.6}, {"step": "CpH* → CpH(g)", "times": "3/2", "rev-vdW-DF2": [1.77, 1.77, 0.4, 3.5, 5.7], "r²SCAN+rVV10": [2.01, 2.01, -2.1, 1.4, 3.9], "optB88-vdW": [1.75, 1.75, 0.6, 3.7, 5.8], "RPBE": [0.64, 0.64, 12.4, 13.1, 13.1], "log10_prefactor": 19.1}, {"step": "C2H4* → C2H4(g)", "times": "6", "rev-vdW-DF2": [1.03, 1.03, 6.6, 8.4, 9.7], "r²SCAN+rVV10": [1.18, 1.18, 5.0, 7.1, 8.5], "optB88-vdW": [1.08, 1.08, 6.2, 8.1, 9.3], "RPBE": [0.53, 0.53, 12.0, 12.9, 13.1], "log10_prefactor": 17.5}, {"step": "Rh* → Rh(s)", "times": "3", "reaction_energy_eV": {"rev-vdW-DF2": -0.7, "r²SCAN+rVV10": -0.77, "optB88-vdW": -0.65, "RPBE": -0.54}}, {"step": "3/4 Rh(s) + Si* → 1/4 Rh3Si4(s)", "times": "4", "reaction_energy_eV": {"rev-vdW-DF2": -0.84, "r²SCAN+rVV10": -1.01, "optB88-vdW": -0.78, "RPBE": -0.84}}, {"step": "Rh3Si4(s) → 3 RhSi(s) + Si*", "reaction_energy_eV": {"rev-vdW-DF2": -0.31, "r²SCAN+rVV10": -0.2, "optB88-vdW": -0.33, "RPBE": -0.3}}]}, {"dose": "SiH3N(CH3)2", "sum": "3 RhSi(s) + 4 SiH3N(CH3)2(g) + 3/2 cyclo[CCHCHCHCH]* → Rh3Si4(s) + 3/2 CpH(g) + 4 CH3NCH2(g) + 13/2 H2(g) + 3 Si*", "steps": [{"step": "SiH3N(CH3)2(g) → SiH3N(CH3)2*", "times": "4", "rev-vdW-DF2": [-1.76, 0.0, 5.0, 4.9, 4.9], "r²SCAN+rVV10": [-1.98, 0.0, 5.0, 4.9, 4.9], "optB88-vdW": [-1.7, 0.0, 5.0, 4.9, 4.9], "RPBE": [-0.62, 0.0, 5.0, 4.3, 3.7]}, {"step": "SiH3N(CH3)2* → SiH2N(CH3)2* + H*", "times": "4", "rev-vdW-DF2": [-0.9, 0.05, 12.8, 12.9, 12.9], "r²SCAN+rVV10": [-0.98, 0.07, 12.6, 12.7, 12.8], "optB88-vdW": [-0.88, 0.07, 12.7, 12.8, 12.8], "RPBE": [-0.83, 0.07, 12.6, 12.7, 12.8], "bonds_at_the_saddle": "Si–H 2.11 Å", "log10_prefactor": 13.3}, {"step": "SiH2N(CH3)2* → N(CH3)2* + SiH2*", "times": "4", "rev-vdW-DF2": [0.59, 0.59, 7.5, 8.6, 9.4], "r²SCAN+rVV10": [0.66, 0.67, 6.6, 7.9, 8.7], "optB88-vdW": [0.52, 0.55, 7.9, 8.9, 9.6], "RPBE": [0.36, 0.51, 8.3, 9.3, 9.9], "bonds_at_the_saddle": "N–Si 2.64 Å", "log10_prefactor": 13.8}, {"step": "N(CH3)2* → CH3NCH2* + H*", "times": "4", "rev-vdW-DF2": [0.55, 0.82, 4.8, 6.1, 7.0], "r²SCAN+rVV10": [0.54, 0.86, 4.3, 5.7, 6.7], "optB88-vdW": [0.55, 0.84, 4.6, 5.9, 6.9], "RPBE": [0.61, 0.95, 3.4, 4.9, 6.0], "bonds_at_the_saddle": "C–H 1.67 Å", "log10_prefactor": 13.3}, {"step": "CH3NCH2* → CH3NCH2(g)", "times": "4", "rev-vdW-DF2": [1.48, 1.48, 1.9, 4.4, 6.2], "r²SCAN+rVV10": [1.65, 1.65, 0.1, 2.9, 4.9], "optB88-vdW": [1.5, 1.5, 1.7, 4.2, 6.0], "RPBE": [0.75, 0.75, 9.7, 10.8, 11.6], "log10_prefactor": 17.4}, {"step": "SiH2* → SiH* + H*", "times": "4", "rev-vdW-DF2": [0.03, 0.46, 8.1, 8.9, 9.5], "r²SCAN+rVV10": [0.0, 0.49, 7.8, 8.7, 9.3], "optB88-vdW": [0.04, 0.52, 7.4, 8.3, 9.0], "RPBE": [-0.13, 0.36, 9.2, 9.8, 10.2], "bonds_at_the_saddle": "Si–H 1.71 Å", "log10_prefactor": 12.9}, {"step": "SiH* → Si* + H*", "times": "4", "rev-vdW-DF2": [-0.23, 0.35, 9.7, 10.3, 10.7], "r²SCAN+rVV10": [-0.21, 0.38, 9.4, 10.1, 10.5], "optB88-vdW": [-0.28, 0.38, 9.4, 10.1, 10.5], "RPBE": [-0.21, 0.4, 9.1, 9.8, 10.3], "bonds_at_the_saddle": "Si–H 1.58 Å", "log10_prefactor": 13.4}, {"step": "cyclo[CCHCHCHCH]* + H* → (Cp)*", "times": "3/2", "values": "as above"}, {"step": "(Cp)* + H* → CpH*", "times": "3/2", "values": "as above"}, {"step": "CpH* → CpH(g)", "times": "3/2", "values": "as above"}, {"step": "3 RhSi(s) + Si* → Rh3Si4(s)", "reaction_energy_eV": {"rev-vdW-DF2": 0.31, "r²SCAN+rVV10": 0.2, "optB88-vdW": 0.33, "RPBE": 0.3}}, {"step": "2 H* → H2*", "times": "13/2", "note": "Its top is the highest of several saddles.", "rev-vdW-DF2": [0.52, 0.73, 6.4, 7.7, 8.5], "r²SCAN+rVV10": [0.69, 0.84, 5.3, 6.7, 7.7], "optB88-vdW": [0.55, 0.88, 4.9, 6.4, 7.5], "RPBE": [0.46, 0.84, 5.3, 6.7, 7.7], "bonds_at_the_saddle": "H–H 1.30 Å", "log10_prefactor": 14.1}, {"step": "H2* → H2(g)", "times": "13/2", "rev-vdW-DF2": [0.05, 0.05, 11.7, 11.7, 11.6], "r²SCAN+rVV10": [0.05, 0.05, 11.7, 11.7, 11.6], "optB88-vdW": [0.07, 0.07, 11.6, 11.5, 11.5], "RPBE": [-0.01, 0.0, 12.4, 12.3, 12.1], "log10_prefactor": 12.2}]}]}, "competing_reactions": {"fastest_steps_of_each_reactant_and_ligand": {"Rh(C2H4)2(Cp)*": [{"step": "Rh(C2H4)2(Cp)* → Rh(C2H4)2Cp(g)", "rev-vdW-DF2": [0.96, 0.96, 8.6, 10.2, 11.3], "r²SCAN+rVV10": [1.12, 1.12, 6.9, 8.8, 10.1], "optB88-vdW": [1.07, 1.07, 7.4, 9.2, 10.4], "RPBE": [-0.36, 0.0, 13.0, 13.1, 13.1], "log10_prefactor": 18.7}, {"step": "Rh(C2H4)2(Cp)* → Rh(C2H4)(Cp)* + C2H4*", "values": "as above"}, {"step": "Rh(C2H4)2(Cp)* → Rh(cyclo[CCHCHCHCH])(C2H4)2* + H*", "rev-vdW-DF2": [-1.05, 0.64, 7.6, 8.5, 9.1], "r²SCAN+rVV10": [-1.13, 0.63, 7.8, 8.7, 9.3], "optB88-vdW": [-0.95, 0.71, 6.9, 7.9, 8.7], "RPBE": [-0.25, 0.65, 7.5, 8.4, 9.1], "bonds_at_the_saddle": "C–H 1.51 Å", "log10_prefactor": 14.2}], "SiH3N(CH3)2*": [{"step": "SiH3N(CH3)2* → SiH2N(CH3)2* + H*", "values": "as above"}, {"step": "SiH3N(CH3)2* → N(CH3)2* + SiH3*", "rev-vdW-DF2": [-0.21, 0.69, 5.8, 7.1, 8.0], "r²SCAN+rVV10": [-0.21, 0.78, 4.9, 6.3, 7.3], "optB88-vdW": [-0.22, 0.63, 6.4, 7.6, 8.4], "RPBE": [-0.37, 0.73, 5.4, 6.8, 7.7], "bonds_at_the_saddle": "N–Si 2.23 Å", "log10_prefactor": 13.2}, {"step": "SiH3N(CH3)2* → SiH3N(CH3)2(g)", "rev-vdW-DF2": [1.76, 1.76, 0.5, 3.6, 5.8], "r²SCAN+rVV10": [1.98, 1.98, -1.9, 1.6, 4.1], "optB88-vdW": [1.7, 1.7, 1.1, 4.1, 6.2], "RPBE": [0.62, 0.62, 12.7, 13.1, 13.1], "log10_prefactor": 19.1}], "C2H4*": [{"step": "C2H4* → C2H4(g)", "values": "as above"}, {"step": "C2H4* → CH2CH* + H*", "rev-vdW-DF2": [0.37, 0.89, 4.9, 6.3, 7.3], "r²SCAN+rVV10": [0.35, 0.9, 4.8, 6.2, 7.2], "optB88-vdW": [0.33, 1.02, 3.5, 5.1, 6.3], "RPBE": [0.31, 1.12, 2.4, 4.2, 5.5], "bonds_at_the_saddle": "C–H 1.69 Å", "log10_prefactor": 14.1}, {"step": "C2H4* → 2 CH2*", "rev-vdW-DF2": [0.51, 1.67, -4.1, -1.1, 1.1], "r²SCAN+rVV10": [0.45, 1.79, -5.4, -2.1, 0.2], "optB88-vdW": [0.58, 1.76, -5.1, -1.9, 0.4], "RPBE": [0.75, 1.93, -6.9, -3.4, -0.9], "bonds_at_the_saddle": "C–C 2.08 Å", "log10_prefactor": 13.6}], "(Cp)*": [{"step": "(Cp)* → cyclo[CCHCHCHCH]* + H*", "rev-vdW-DF2": [0.29, 1.19, 1.5, 3.4, 4.8], "r²SCAN+rVV10": [0.2, 1.31, 0.2, 2.4, 3.9], "optB88-vdW": [0.28, 1.27, 0.6, 2.8, 4.3], "RPBE": [0.39, 1.39, -0.6, 1.7, 3.4], "bonds_at_the_saddle": "C–H 1.78 Å", "log10_prefactor": 13.9}, {"step": "(Cp)* → CHCHCHCHCH*", "rev-vdW-DF2": [0.46, 1.84, -6.0, -2.7, -0.4], "r²SCAN+rVV10": [0.33, 1.9, -6.7, -3.3, -0.9], "optB88-vdW": [0.52, 1.81, -5.7, -2.5, -0.2], "RPBE": [0.79, 1.83, -5.9, -2.6, -0.4], "bonds_at_the_saddle": "C–C 2.73 Å", "log10_prefactor": 13.4}]}, "the_precursor_alone": {"about": "One dose and purge of the precursor on the clean face at 400 °C, in rev-vdW-DF2's simulation.", "gases_given_off_less_taken_up_per_nm2": {"C2H4(g)": 7.7, "Rh(C2H4)2Cp(g)": -3.9, "CpH(g)": 1.1, "H2(g)": 0.84, "C2H2(g)": 0.12}, "left_on_each_nm2": {"cyclo[CCHCHCHCH]*": 2.1, "Rh(cyclo[CCHCHCHCH])*": 0.58, "CHCHCH*": 0.11}, "one_of_its_routes": "Rh(C2H4)2Cp(g) → Rh(cyclo[CCHCHCHCH])* + 2 C2H4(g) + 1/2 H2(g)", "steps": [{"step": "Rh(C2H4)2Cp(g) → Rh(C2H4)2(Cp)*", "values": "as above"}, {"step": "Rh(C2H4)2(Cp)* → Rh(C2H4)(Cp)* + C2H4*", "values": "as above"}, {"step": "Rh(C2H4)(Cp)* → Rh(Cp)* + C2H4*", "values": "as above"}, {"step": "Rh(Cp)* → Rh(cyclo[CCHCHCHCH])* + H*", "values": "as above"}, {"step": "C2H4* → C2H4(g)", "times": "2", "values": "as above"}, {"step": "2 H* → H2*", "times": "1/2", "values": "as above"}, {"step": "H2* → H2(g)", "times": "1/2", "values": "as above"}]}, "by_thermodynamics": {"about": "Each reactant's most favourable overall reaction by itself or with the film, whatever its rate, among the calculated solids and this network's gases, by rev-vdW-DF2's free energy at 300 °C.", "Rh(C2H4)2Cp": {"reaction": "3/2 RhSi(s) + Rh(C2H4)2Cp(g) → 1/2 Rh5Si3(s) + 23/4 C(s) + 13/4 CH4(g)", "electronic energy, and free energy at 200, 300 and 400 °C with each gas at 1 bar, in eV": {"rev-vdW-DF2": [-5.26, -6.59, -6.85, -7.08], "r²SCAN+rVV10": [-5.41, -6.74, -7.0, -7.24], "optB88-vdW": [-5.3, -6.63, -6.89, -7.13], "RPBE": [-4.54, -5.87, -6.13, -6.37]}, "agreement": "The functionals agree on the sign at 300 °C, where they differ by up to 0.87 eV, or 13% of its mean size."}, "SiH3N(CH3)2": {"reaction": "SiH3N(CH3)2(g) → 1/4 Si3N4(s) + 1/4 SiC(s) + H2(g) + 7/4 CH4(g)", "electronic energy, and free energy at 200, 300 and 400 °C with each gas at 1 bar, in eV": {"rev-vdW-DF2": [-2.97, -3.84, -4.0, -4.16], "r²SCAN+rVV10": [-3.24, -4.11, -4.27, -4.43], "optB88-vdW": [-3.0, -3.87, -4.04, -4.19], "RPBE": [-2.63, -3.5, -3.66, -3.82]}, "agreement": "The functionals agree on the sign at 300 °C, where they differ by up to 0.61 eV, or 15% of its mean size."}}, "decomposition_in_the_gas": {"method": "Single points in Gaussian bases in our DFT code, on PBE0-D3(BJ) structures, for the single steps that a search with the learned potential OrbMol-v2 found likeliest. Saddles have transition-state theory's rates, and bonds that break without one a ceiling, from rejoining at every collision. The rates are for 10 Pa of the vapour in 100 Pa of N2, and are forward ones alone, so less is lost where the products rejoin. Surfaces, chains and routes of several steps aren't counted, and can be far faster. Against 5 measured rates of silanes' and aluminium alkyls' eliminations at high pressure, the rates were off by a mean factor of 18.1 in ωB97M-V, 19.8 in PBE0-D3(BJ) and 86.0 in r²SCAN-D4. As free-energy barriers, in ωB97M-V, 8 differences between them of over 0.2 eV (0.68 on average) were 29% off, and 100% had the right sign. So ωB97M-V missed our pass mark (tenfold, with differences under 50% off and 85% right in sign). No transition metal's rate was checked, nor the slowing at low pressure. These rates aren't in the simulation.", "Rh(C2H4)2Cp": {"fastest_at_400_°C": "Rh(C2H4)2Cp → Rh(C2H4)Cp + C2H4", "log10 of a ceiling on the calculated channels' forward rate per second at 200, 300 and 400 °C": {"ωB97M-V": [0.8, 3.8, 5.6], "PBE0-D3(BJ)": [-0.7, 2.6, 4.8], "r²SCAN-D4": [-1.7, 1.7, 4.1], "ωB97M(2)": [-1.8, 1.7, 4.1], "CCSD(T)": [-0.9, 2.4, 4.7]}}, "SiH3N(CH3)2": {"fastest_at_400_°C": "SiH3N(CH3)2 → SiHN(CH3)2 + H2", "log10 of the calculated channels' forward rate per second at 200, 300 and 400 °C": {"ωB97M-V": [-14.8, -9.8, -6.3], "PBE0-D3(BJ)": [-13.4, -8.7, -5.3], "r²SCAN-D4": [-12.9, -8.3, -4.9], "ωB97M(2)": [-15.8, -10.6, -7.0], "CCSD(T)": [-15.0, -10.0, -6.5]}}}}, "simulated_growth": {"about": "Simulated every 25 °C. Growth is the metal's atoms a nm² in the last cycle, and counts from 0.15. It's unlimited, as in chemical vapour deposition, if it's over 30 or if a dose of the precursor by itself still deposits over a quarter as much after 200 to 1,900 s of it, on the shared steps, which lack any traps or routes that this cycle's add. That deposit may then still be changing, by tenfold or more. What one reactant deposits otherwise is named at about that share, and etching is a net loss of the metal. Such rates assume an endless supply of gas. Self-limited growth needn't be saturated, since the cycle may clear the residues that stop a reactant by itself. A window is where growth is self-limited, the metal's share of the deposit is within 9 at.% of the film's, the precursor doesn't go on depositing with its residues, and no foreign solid is named. One is named only if it's favoured at the end of every dose (in unlimited growth, of the precursor's), among the elements and the incomplete set of compounds, nearly all binary, that were calculated. The face also has to hold over one atom a nm² of each of its foreign elements, even if only in whole ligands, so a solid may be favoured within a window too. Of several, the one that gains most for each of its atoms is named, though another may be more stable. All four functionals put every checked deposition from a halide, a carbonyl or RuO4 too far uphill, by about half of its enthalpy's mean size, so a lack of growth, or etching, may be false even where they agree.", "doubt": "At 500 to 650 °C in rev-vdW-DF2; 625 to 650 °C in r²SCAN+rVV10; 400 to 650 °C in optB88-vdW the deposit's ratio of Si to Rh is over an eighth off 1, so some or all of it is another silicide or the metal, though it counts as RhSi. The precursor's carbon has no sink in the model's main runs, so any that stays shuts the face, and limits the growth by assumption. A lack of deposition by the precursor alone, or a window's upper end, is therefore no sign that it's stable. In the other limit, if its carbon can also become graphite with no barrier, which may be too easy, the precursor alone first goes on depositing at 600 °C in rev-vdW-DF2. Only bare C atoms and chains become graphite, so any other fragments can jam the face, and delay that by over 100 K.", "rev-vdW-DF2": {"°C": [100, 150, 200, 250, 300, 350, 400], "Rh in a cycle": [0, 0, 0, 0.12, 1.5, 3.0, 3.7], "Si in a cycle": [0, 0, 0, 0.17, 2.0, 4.0, 5.0], "Rh from the precursor alone, with no sink for its carbon": [0, 0, 0, 0.027, 0.0061, 0, 0], "Rh from the precursor alone, if its residues can form solids, and its carbon graphite, with no barrier": [0, 0, 0, 0.027, 0.0061, 0, 0], "C left in broken ligands by its first dose": [1.3, 1.0, 0.86, 0.94, 4.7, 12, 14], "at_250_°C_where_the_cycles_give_no_growth": {"left_on_each_nm2": {"Si*": 15, "Rh(Cp)*": 1.4, "Rh(cyclo[CCHCHCHCH])*": 0.71, "CHCHCH*": 0.26}, "most_limiting_step": "Rh(Cp)* → Rh(cyclo[CCHCHCHCH])* + H*, in the dose and purge of SiH3N(CH3)2. Its barrier on the bare face is 1.66 eV. Made ten times faster both ways, it raises the growth a few cycles later from 0.12 to 0.28, the most of 33 tried that pile up no residue. Over the last 20 of 200 more cycles the mean growth is 0.28 with that haste, and 0.12 without."}}, "r²SCAN+rVV10": {"°C": [100, 150, 200, 250, 300, 350, 400], "Rh in a cycle": [0, 0, 0, 0, 0.12, 0.79, 1.1], "Si in a cycle": [0, 0, 0, 0.0052, 0.15, 1.1, 1.5], "Rh from the precursor alone, with no sink for its carbon": [0, 0, 0, 0, 0.025, 0.0088, 0], "Rh from the precursor alone, if its residues can form solids, and its carbon graphite, with no barrier": [0, 0, 0, 0, 0.025, 0.0088, 0], "C left in broken ligands by its first dose": [4.0, 3.1, 2.4, 2.1, 2.0, 4.5, 12], "at_300_°C_where_the_cycles_give_no_growth": {"left_on_each_nm2": {"Si*": 15, "Rh(Cp)*": 1.4, "CN*": 0.66, "Rh(cyclo[CCHCHCHCH])*": 0.36}, "most_limiting_step": "Rh(Cp)* → Rh(cyclo[CCHCHCHCH])* + H*, in the dose and purge of SiH3N(CH3)2. Its barrier on the bare face is 1.82 eV. Made ten times faster both ways, it raises the growth a few cycles later from 0.11 to 0.33, the most of 33 tried that pile up no residue. Over the last 20 of 200 more cycles the mean growth is 0.25 with that haste, and 0.1 without."}}, "optB88-vdW": {"°C": [100, 150, 200, 250, 300, 350, 400], "Rh in a cycle": [0, 0, 0, 0.073, 1.1, 3.0, 4.9], "Si in a cycle": [0, 0, 0, 0.098, 1.4, 4.0, 6.5], "Rh from the precursor alone, with no sink for its carbon": [0, 0, 0, 0.027, 0.022, 0.008, 0], "Rh from the precursor alone, if its residues can form solids, and its carbon graphite, with no barrier": [0, 0, 0, 0.027, 0.022, 0.008, 0], "C left in broken ligands by its first dose": [0, 0.0075, 0.014, 0.16, 2.4, 11, 17], "at_250_°C_where_the_cycles_give_no_growth": {"left_on_each_nm2": {"Si*": 15, "Rh(Cp)*": 1.9, "CN*": 1.0, "CH3*": 0.18}, "most_limiting_step": "Rh(Cp)* → Rh(cyclo[CCHCHCHCH])* + H*, in the dose and purge of SiH3N(CH3)2. Its barrier on the bare face is 1.70 eV. Made ten times faster both ways, it raises the growth a few cycles later from 0.073 to 0.27, the most of 27 tried that pile up no residue. Over the last 20 of 200 more cycles the mean growth is 0.23 with that haste, and 0.073 without."}}, "RPBE": {"°C": [100, 150, 200, 250, 300, 350, 400], "Rh in a cycle": [0, 0, 0, 0, 0, 0, 0], "Si in a cycle": [0, 0, 0, 0, 0, 0, 0], "Rh from the precursor alone, with no sink for its carbon": [0, 0, 0, 0, 0, 0, 0], "Rh from the precursor alone, if its residues can form solids, and its carbon graphite, with no barrier": [0, 0, 0, 0, 0, 0, 0], "C left in broken ligands by its first dose": [0, 0, 0, 0, 0, 0, 0], "at_400_°C_where_the_cycles_give_no_growth": {"left_on_each_nm2": {"Si*": 14}, "most_limiting_step": "Rh(C2H4)2(Cp)* → Rh(C2H4)(Cp)* + C2H4*, in the dose and purge of Rh(C2H4)2Cp. Its barrier on the bare face is 0.55 eV. Made ten times faster both ways, it raises the growth a few cycles later from 3.4e-06 to 2.8e-05, the most of 28 tried that pile up no residue. Over the last 20 of 200 more cycles the mean growth is 3.2e-05 with that haste, and 3.4e-06 without."}}, "rev-vdW-DF2, if every adsorbate crowds every other": {"50 to 650 °C": "no growth of RhSi"}}, "one_simulated_cycle": {"about": "Cycle 7 of rev-vdW-DF2's simulation at 350 °C, on each nm². Only the largest amounts are given.", "doses": [{"dose": "Rh(C2H4)2Cp", "gases_given_off_less_taken_up": {"C2H4(g)": 6.0, "Rh(C2H4)2Cp(g)": -3.0, "CpH(g)": 0.97, "H2(g)": 0.46, "HCN(g)": 0.16, "C2H2(g)": 0.019}, "left_after_its_purge": {"Si*": 13, "cyclo[CCHCHCHCH]*": 2.3}, "change_in_solids": {"RhSi(s)": 4.4, "Rh3Si4(s)": -0.48}}, {"dose": "SiH3N(CH3)2", "gases_given_off_less_taken_up": {"H2(g)": 8.8, "SiH3N(CH3)2(g)": -4.0, "CpH(g)": 2.4, "HCN(g)": 2.2, "CH3NCH2(g)": 1.2, "HN(CH3)2(g)": 0.39, "C2H4(g)": 0.31}, "left_after_its_purge": {"Si*": 15, "cyclo[CCHCHCHCH]*": 0.27, "CN*": 0.18}, "change_in_solids": {"RhSi(s)": -4.4, "Rh3Si4(s)": 1.5}}]}, "simulated_window_up_to_400_°C": {"rev-vdW-DF2": "none", "r²SCAN+rVV10": "none", "optB88-vdW": "400 °C", "RPBE": "none", "agreement": "The functionals disagree on whether there is one.", "rev-vdW-DF2, if every adsorbate crowds every other": "none", "what the precursor's own deposition leaves of each window if its carbon can also become graphite with no barrier": {"optB88-vdW": "400 °C"}, "self-limited growth, without the window's other conditions": {"rev-vdW-DF2": "275 to 400 °C", "r²SCAN+rVV10": "325 to 400 °C", "optB88-vdW": "275 to 400 °C", "RPBE": "none"}}}